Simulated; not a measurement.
{"formula": "ScRh6In5", "space_group": "Cmmm", "property": "orbital make-up of the electronic states", "method": {"name": "r²SCAN, with Löwdin's projections of the states", "program": "our DFT code", "known_error": "In our tests on 61 crystals, our DFT code and VASP agreed within 0.05 eV on a centre and 1 point on a share nine times in ten, but another choice of orbitals often changes a share by 10 to 60% of itself, and typically moves a centre by 0.1 eV, or by 0.3 for an early metal's d and 0.7 for a metal's p."}, "notes": ["Our DFT code projects the states on free atoms' orbitals, made orthogonal by Löwdin's method, and our own script averages over energy, so counts and shares are approximate.", "A shell's centre is the mean energy of the middle 80% of its filled states, over all its element's atoms, and its marks are the means around their 10% and 90% points. Its count includes its share of the bonds, so a formally empty shell has one too.", "Energies are from the Fermi level, and states are counted down to −12 eV, or −17 for Sc 3d, In 5s and In 5p. A shell may have gaps between its marks, so its centre is a mean and needn't be a level. Weight in a distant band can pull a mark far out, and the centre too.", "Densities of states are of both spins, and are converged to about 5%, except beside narrow peaks and in dips. Those at the Fermi level are averaged over about 0.1 eV, so beside a steep edge they take in its tail.", "The rest of the states lies in shells that aren't named, such as most elements' outer s, or in no orbital, as between the atoms. Most metals' empty p shells aren't projected on, so their neighbours' counts and shares take in part of that weight.", "The d shell of Sc is wide enough to take in part of the neighbours' states, so its weight in the filled states and at the Fermi level can be too high.", "These states are calculated without spin–orbit coupling, which would split In 5p."], "structure": {"cell": {"a": 4.475, "b": 13.435, "c": 6.551}, "sites": [["Sc", "2a", 0, 0, 0], ["Rh", "4l", 0, 0.5, 0.252], ["Rh", "8n", 0, 0.1669, 0.2499], ["In", "2d", 0, 0, 0.5], ["In", "4i", 0, 0.3353, 0], ["In", "4j", 0, 0.3336, 0.5]], "relaxed_in": "r²SCAN", "starting_structure": "a calculated one from the Alexandria database"}, "values": {"filled_shells": {"Sc 3d": {"electrons_per_atom": 1.7, "centre_eV": -2.84, "lower_mark_eV": -5.4, "upper_mark_eV": -0.9}, "Rh 4d": {"electrons_per_atom": 8.5, "centre_eV": -2.61, "lower_mark_eV": -4.4, "upper_mark_eV": -1.3}, "In 5s": {"electrons_per_atom": 1.0, "centre_eV": -6.96, "lower_mark_eV": -9.1, "upper_mark_eV": -4.0}, "In 5p": {"electrons_per_atom": 2.0, "centre_eV": -4.04, "lower_mark_eV": -7.5, "upper_mark_eV": -1.4}}, "states_at_the_fermi_level_per_eV_per_atom": 0.36, "mean_states_per_eV_per_atom_in_ranges_from_the_fermi_level": {"−1.5 to 0 eV": 0.45, "−0.3 to 0 eV": 0.3, "0 to 0.3 eV": 0.43, "0 to 1.5 eV": 0.46}, "shares_at_the_fermi_level_percent": {"Rh 4d": 64, "In 5p": 22, "Sc 3d": 6, "In 5s": 2, "the rest": 7}, "states_at_the_fermi_level_per_eV_per_atom_of_its_element": {"Sc 3d": 0.24, "Rh 4d": 0.46, "In 5s": 0.018, "In 5p": 0.19}}, "ground_state": {"method": "r²SCAN", "program": "our DFT code", "energy_above_hull_meV_per_atom": 0, "magnetic_order": "none"}, "notes_on_the_results": {"notes": ["Within 1.5 eV of the Fermi level the density of states, per eV and atom and averaged over about 0.1 eV, is highest (1.61) at the lower end of that range. Within 1.5 eV of the Fermi level it is lowest (0.19) at −0.35 eV."]}, "run_times": {"this_property": ["Our DFT code, r²SCAN single point with density of states (12 atoms, 486 k-points, 2,560-point k-mesh for the density of states): 50 s on 16 vCPUs (AMD EPYC)."]}}